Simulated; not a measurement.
{"formula": "LiMgBr3", "space_group": "C2/m", "property": "band gap", "method": {"name": "HSE06, without phonons or spin–orbit coupling, but for the values that name the coupling", "program": "dft"}, "notes": ["The change that spin–orbit coupling makes to the gap is from HSE06 made self-consistent with it.", "Coordinates of k are in the reciprocal axes of the conventional cell."], "values": {"band_gap_eV": 5.57, "gap_type": "direct", "valence_top_at": "Γ", "conduction_bottom_at": "Γ", "least_direct_gap_eV": 5.57, "band_gap_with_spin_orbit_eV": 5.4, "least_direct_gap_with_spin_orbit_eV": 5.4}, "structure": {"cell": {"a": 6.655, "b": 11.585, "c": 6.669, "beta": 109.71}, "sites": [["Li", "4g", 0, 0.1657, 0], ["Mg", "4h", 0, 0.3347, 0.5], ["Br", "4i", 0.2609, 0, 0.2558], ["Br", "8j", 0.2475, 0.3236, 0.2546]], "relaxed_in": "r²SCAN+rVV10", "starting_structure": "a calculated one from the Alexandria database"}, "ground_state": {"method": "r²SCAN+rVV10", "program": "dft", "energy_above_hull_meV_per_atom": 30, "band_gap_eV": 5.14, "magnetic_order": "none"}, "notes_on_the_results": {"notes": ["The valence bands are as high at the zone-boundary point k = (0, 1, 0), to within 0.01 eV."], "on_the_method": {"known_error": "In our tests on ten ionic halides to which it gave 4 to 6 eV, HSE06 was 1.1 to 2.6 eV narrower than the measured band gap."}}, "run_times": {"this_property": ["HSE06 single point with band energies (10 atoms, 3×3×3 k-mesh, bands at 7 k-points): 6 s on 16 vCPUs (AMD EPYC).", "r²SCAN+SOC single point with band energies (10 atoms, 3×3×3 k-mesh, with a search for the band edges over many further k-points): 7 s on 16 vCPUs (Intel Xeon).", "HSE06+SOC single point with band energies (10 atoms, 3×3×3 k-mesh, bands at 1 k-point): 65 s on 16 vCPUs (Intel Xeon).", "r²SCAN single point, 2 runs (10 atoms): 4 s (36 k-points) and 11 s (180 k-points) on 4 vCPUs (Intel Xeon).", "r²SCAN single point with band energies (10 atoms, 36 k-points, bands at 97 k-points): 8 s on 16 vCPUs (Intel Xeon).", "r²SCAN single point with band energies (10 atoms, 36 k-points, bands at 33 k-points): 18 s on 4 vCPUs (Intel Xeon).", "Together these used 25 vCPU-minutes."]}}